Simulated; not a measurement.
{"formula": "C15H9Br3N2O2", "space_group": "P1", "property": "band gap", "method": {"name": "HSE06, without phonons or spin–orbit coupling, but for the values that name the coupling", "program": "dft", "known_error": "In our tests on crystals of molecules or rare-gas atoms, HSE06's gap was 2 to 4.6 eV narrower than our G₀W₀'s and 3.8 narrower than one measured band gap, though 0.3 above one edge of absorption."}, "notes": ["Coordinates of k are in the reciprocal axes of the conventional cell."], "values": {"band_gap_eV": 4.02, "gap_type": "indirect", "valence_top_at": "zone-boundary point k = (0.5, 0, 0.5)", "conduction_bottom_at": "zone-boundary point k = (0, 0, 0.5)", "least_direct_gap_eV": 4.05, "least_direct_gap_at": "zone-boundary point k = (0.5, 0, 0.5)", "band_gap_with_spin_orbit_eV": 4.02}, "structure": {"cell": {"a": 8.948, "b": 9.555, "c": 10.557, "alpha": 72.32, "beta": 73.32, "gamma": 63.63}, "sites": [["C", "1a", 0, 0, 0], ["C", "1a", 0.0007, 0.738, 0.0318], ["C", "1a", 0.0202, 0.42, 0.3601], ["C", "1a", 0.0206, 0.0589, 0.342], ["C", "1a", 0.0489, 0.3822, 0.8332], ["C", "1a", 0.0554, 0.6535, 0.3644], ["C", "1a", 0.0833, 0.8827, 0.3652], ["C", "1a", 0.1746, 0.937, 0.9795], ["C", "1a", 0.1783, 0.6717, 0.012], ["C", "1a", 0.1862, 0.324, 0.3819], ["C", "1a", 0.221, 0.5561, 0.3895], ["C", "1a", 0.2647, 0.7729, 0.9836], ["C", "1a", 0.2863, 0.3914, 0.3974], ["C", "1a", 0.2904, 0.8886, 0.5684], ["C", "1a", 0.3218, 0.627, 0.4124], ["C", "1a", 0.3277, 0.8663, 0.4368], ["C", "1a", 0.3862, 0.9409, 0.6108], ["C", "1a", 0.429, 0.4489, 0.9928], ["C", "1a", 0.4479, 0.7082, 0.9491], ["C", "1a", 0.4595, 0.9021, 0.3462], ["C", "1a", 0.5215, 0.9691, 0.5202], ["C", "1a", 0.5234, 0.2735, 0.0078], ["C", "1a", 0.562, 0.9528, 0.3851], ["C", "1a", 0.7018, 0.4757, 0.915], ["C", "1a", 0.7749, 0.464, 0.7811], ["C", "1a", 0.8053, 0.4357, 0.0078], ["C", "1a", 0.9139, 0.9002, 0.0244], ["C", "1a", 0.9487, 0.4172, 0.74], ["C", "1a", 0.9546, 0.5828, 0.3513], ["C", "1a", 0.982, 0.3886, 0.9701], ["H", "1a", 0.0081, 0.0963, 0.4339], ["H", "1a", 0.1086, 0.1023, 0.2624], ["H", "1a", 0.1573, 0.4046, 0.0391], ["H", "1a", 0.2358, 0.1967, 0.3872], ["H", "1a", 0.245, 0.0117, 0.9582], ["H", "1a", 0.3585, 0.9571, 0.7133], ["H", "1a", 0.4142, 0.3201, 0.417], ["H", "1a", 0.4343, 0.2163, 0.0343], ["H", "1a", 0.5982, 0.2277, 0.0882], ["H", "1a", 0.6102, 0.2424, 0.9146], ["H", "1a", 0.8034, 0.9243, 0.323], ["H", "1a", 0.7771, 0.9501, 0.0398], ["H", "1a", 0.8266, 0.6566, 0.3327], ["H", "1a", 0.8976, 0.1129, 0.3115], ["H", "1a", 0.9291, 0.1267, 0.9962], ["H", "1a", 0.9329, 0.6611, 0.053], ["H", "1a", 0.9416, 0.3673, 0.3481], ["H", "1a", 1.0062, 0.4072, 0.6362], ["O", "1a", 0.0756, 0.3471, 0.0638], ["O", "1a", 0.4635, 0.5551, 0.4411], ["O", "1a", 0.5375, 0.7841, 0.9154], ["O", "1a", 0.6859, 0.9866, 0.2941], ["N", "1a", 0.241, 0.7943, 0.4001], ["N", "1a", 0.2643, 0.5093, 0.0188], ["N", "1a", 0.5218, 0.5418, 0.9545], ["N", "1a", 0.9917, 0.8172, 0.3499], ["Br", "1a", 0.1086, 0.8435, 0.69], ["Br", "1a", 0.2854, 0.3156, 0.7715], ["Br", "1a", 0.5011, 0.8785, 0.1672], ["Br", "1a", 0.6392, 0.5083, 0.6546], ["Br", "1a", 0.6564, 0.0328, 0.581], ["Br", "1a", 0.7024, 0.4466, 0.1893]], "relaxed_in": "r²SCAN+rVV10", "starting_structure": "a measured one from the Crystallography Open Database"}, "ground_state": {"method": "r²SCAN+rVV10", "program": "dft", "energy_above_hull_meV_per_atom": 297, "band_gap_eV": 3.2, "magnetic_order": "none"}, "notes_on_the_results": {"notes": ["Spin–orbit coupling doesn't change the gap in r²SCAN on this structure, and so is taken not to change HSE06's."]}, "run_times": {"this_property": ["HSE06 single point with band energies (62 atoms, 12 k-points, bands at 6 k-points): 92 s on 32 vCPUs (Intel Xeon).", "r²SCAN single point, 2 runs (62 atoms): 14 s (18 k-points) and 1.7 min (60 k-points) on 16 vCPUs (Intel Xeon).", "r²SCAN single point with band energies, 3 runs (62 atoms, 18 k-points): from 20 s (bands at 15 k-points) to 45 s (bands at 70 k-points) on 16 vCPUs, summing to 90 s.", "r²SCAN+SOC single point with band energies (62 atoms, 18 k-points, with a search for the band edges over many further k-points): 2.7 min on 16 vCPUs (AMD EPYC).", "Together these used 2.4 vCPU-hours.", "Of these, the runs added for a study of the band edges with spin–orbit coupling (methods run: r²SCAN, r²SCAN+SOC) used 98 vCPU-minutes.", "A calculation may also rest on runs that weren't added for it."]}}